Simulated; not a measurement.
{"formula": "MgV6O15", "space_group": "Cm", "property": "magnetic ground state among collinear orders", "method": {"name": "r²SCAN", "program": "dft", "known_error": "On oxides and halides that come out as metals without a U in our tests, it told rightly whether a magnet has a net moment or is an antiferromagnet in 25 of 44, and gave moments to 32 of 38 that have no magnetic order. Its competing phases and elements may have used any of our builds. Put on one zero, their energies agreed within 0.13 meV per atom in nine of ten, but about one magnetic run in fifty ended in another state."}, "notes": ["The moments are spins alone, and a site's is that within a sphere whose radius is about 0.4 of its atom's shortest bond.", "A label such as V1 counts that element's sites, in the structure's order.", "The polarisation is averaged over about 0.1 eV.", "In our tests r²SCAN made most magnetic metals' net moments too large, a few by over half. A weak moment can be several times too large, and even a large one may not be real.", "Without a U, r²SCAN can turn an insulating oxide or halide with moments into a metal."], "caution": "Some of these results are doubtful; see the notes after them.", "values": {"magnetic_order": "ferromagnetic", "kind_of_order_is_decided_in_this_method": false, "net_moment_μB_per_formula_unit": 2.0, "magnetisation_T": 0.087, "site_moments_μB": {"V1": 0.27, "V2": 0.47, "V3": 0.29, "V4": 0.2, "V5": 0.12, "V6": 0.28, "O1": -0.05, "O3": -0.07, "O6": -0.05, "O7": -0.05, "O11": -0.04, "O14": -0.03, "O15": -0.05}, "spin_polarisation_at_fermi_level_percent": 95, "whole_band_gap_of_the_insulating_spin_eV": 2.44, "list_of_orders": [{"order": "parallel spins", "energy_meV_per_magnetic_atom": 0}, {"order": "spins opposed in none of the V2–V3 pairs at 3.13 Å, none of the V3–V6 pairs at 3.13 Å, none of the V1–V1 pairs at 3.62 Å, none of the V2–V2 pairs at 3.62 Å and all of the V2–V4 pairs at 5.14 Å", "energy_meV_per_magnetic_atom": 1.2}, {"order": "spins opposed in none of the V2–V3 pairs at 3.13 Å, all of the V3–V6 pairs at 3.13 Å, none of the V1–V1 pairs at 3.62 Å, none of the V2–V2 pairs at 3.62 Å and none of the V2–V4 pairs at 5.14 Å", "energy_meV_per_magnetic_atom": 1.6}]}, "structure": {"cell": {"a": 15.213, "b": 3.617, "c": 10.192, "beta": 107.85}, "sites": [["Mg", "2a", -0.0043, 0, 0.0029], ["V", "2a", 0.089, 0, 0.5738], ["V", "2a", 0.1473, 0, 0.2724], ["V", "2a", 0.3033, 0, 0.5558], ["V", "2a", 0.5372, 0, 0.7764], ["V", "2a", 0.7192, 0, 0.0878], ["V", "2a", 0.7627, 0, 0.7814], ["O", "2a", 0.0357, 0, 0.204], ["O", "2a", 0.058, 0, 0.7595], ["O", "2a", 0.1631, 0, 0.4619], ["O", "2a", 0.1798, 0, 0.0969], ["O", "2a", 0.241, 0, 0.7356], ["O", "2a", 0.3156, 0, 0.4072], ["O", "2a", 0.4269, 0, 0.6749], ["O", "2a", 0.5275, 0, 0.9429], ["O", "2a", 0.6092, 0, 0.6368], ["O", "2a", 0.6802, 0, 0.2563], ["O", "2a", 0.6929, 0, 0.9024], ["O", "2a", 0.7917, 0, 0.6032], ["O", "2a", 0.8271, 0, 0.1407], ["O", "2a", 0.866, 0, 0.8899], ["O", "2a", 0.9898, 0, 0.4681]], "relaxed_in": "r²SCAN", "starting_structure": "a calculated one from the Materials Project"}, "ground_state": {"method": "r²SCAN", "program": "dft", "energy_above_hull_meV_per_atom": 52}, "notes_on_the_results": {"notes": ["By their coarse meshes of k-points, the list's energies can be several meV off.", "The magnetic order is undecided, since the lowest states are too close to rank with confidence. One of them has opposed spins and no net moment, and the values are for another. The pairs that O bridges at over 140° are V–O–V at 3.58 Å (178°) and 3.62 Å (142 to 155°).", "This is the lowest state found from 21 collinear starts. The list's distances and energies, per magnetic atom, are from rougher runs with fewer k-points, on the structure relaxed from parallel spins. With the full k-points, and relaxed only where that promised a gain, the best other state lies 1.2 meV per magnetic atom higher. The list leaves out further states, from +4.6 up. The atoms that count as magnetic here are 2/3 of the V.", "The ground state's Fermi level lies about 0.9 eV above a gap of about 1.3 eV, with 2 electrons between them for every 22 atoms. It is a half-metal, with its gap in the minority spin. The polarisation's average reaches an edge of that gap, so the polarisation isn't a half-metal's 100% in the other spin, and the crystal may only be near one."]}}